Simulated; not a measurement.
{"formula": "Zr2ON2", "space_group": "P1", "property": "effective masses", "method": {"name": "r²SCAN without spin–orbit coupling or phonons, as the bare bands' conductivity masses, averaged over each edge's carriers at 300 K", "program": "The DFT code and BoltzTraP2 26.3.1", "known_error": "In our tests against HSE06 with spin–orbit coupling, r²SCAN's mean masses were 8% off for the electrons of 12 semiconductors and 13% off for the holes of nine, which were mostly too light."}, "notes": ["A carrier's mass is the harmonic mean over directions.", "The distance to the next band is the least at one k-point, among the states within 0.1 eV of the edge.", "Coordinates of k are in the reciprocal axes of the conventional cell.", "The remaining notes are on the crystal's structure and ground state.", "The gap in r²SCAN is typically 20 to 30% too narrow, by our tests."], "caution": "The crystal's structure or ground state is in some doubt; see the notes after the results.", "structure": {"cell": {"a": 8.772, "b": 8.79, "c": 8.79, "alpha": 109.54, "beta": 109.58, "gamma": 109.24}, "sites": [["Zr", "1a", 0, 0, 0], ["Zr", "1a", 0.0068, 0.5084, 0.5048], ["Zr", "1a", 0.0382, 0.2218, 0.7487], ["Zr", "1a", 0.2224, 0.6781, 0.959], ["Zr", "1a", 0.2477, 0.9625, 0.7192], ["Zr", "1a", 0.256, 0.4627, 0.2156], ["Zr", "1a", 0.2833, 0.2532, 0.4573], ["Zr", "1a", 0.4656, 0.7121, 0.6812], ["Zr", "1a", 0.5044, 0.4338, 0.9285], ["Zr", "1a", 0.5115, 0.9443, 0.4224], ["Zr", "1a", 0.5323, 0.2202, 0.2489], ["Zr", "1a", 0.7083, 0.185, 0.9609], ["Zr", "1a", 0.7449, 0.46, 0.706], ["Zr", "1a", 0.7537, 0.9701, 0.2119], ["Zr", "1a", 0.799, 0.7573, 0.4739], ["Zr", "1a", 0.9705, 0.7193, 0.1848], ["O", "1a", 0.2194, 0.7083, 0.2242], ["O", "1a", 0.2398, 0.1971, 0.6708], ["O", "1a", 0.4912, 0.9791, 0.6772], ["O", "1a", 0.5199, 0.6975, 0.4498], ["O", "1a", 0.7074, 0.6977, 0.1775], ["O", "1a", 0.7987, 0.2406, 0.2464], ["O", "1a", 0.9835, 0.2445, 0.9767], ["O", "1a", 0.9979, 0.7444, 0.9459], ["N", "1a", 0.0168, 0.9573, 0.7511], ["N", "1a", 0.0247, 0.9988, 0.2609], ["N", "1a", 0.0262, 0.7348, 0.4419], ["N", "1a", 0.2036, 0.4568, 0.4345], ["N", "1a", 0.267, 0.743, 0.7593], ["N", "1a", 0.285, 0.2324, 0.202], ["N", "1a", 0.3017, 0.4817, 0.9908], ["N", "1a", 0.4823, 0.2053, 0.9818], ["N", "1a", 0.4821, 0.9363, 0.1691], ["N", "1a", 0.5148, 0.1959, 0.4905], ["N", "1a", 0.523, 0.5135, 0.7274], ["N", "1a", 0.7228, 0.9309, 0.9422], ["N", "1a", 0.7367, 0.5029, 0.4732], ["N", "1a", 0.773, 0.4391, 0.959], ["N", "1a", 0.7863, 0.0122, 0.4854], ["N", "1a", 0.9814, 0.425, 0.7029]], "relaxed_in": "r²SCAN", "starting_structure": "a calculated one from the Materials Project"}, "values": {"electron_mass_mₑ": 0.75, "electron_masses_by_direction_mₑ": {"at 5° from [101]": 0.67, "at 16° from [011]": 0.75, "at 13° from [11−1]": 0.84}, "electron_density_of_states_mass_mₑ": 0.75, "effective_density_of_conduction_states_at_300_K_per_cm3": 1.6e+19, "conduction_bottom_at": "Γ", "distance_to_the_next_conduction_band_eV": 0.62, "hole_mass_mₑ": 1.8, "hole_masses_by_direction_mₑ": {"at 12° from [101]": 0.88, "at 20° from [011]": 2.7, "at 16° from [110]": 8.4}, "hole_density_of_states_mass_mₑ": 3.6, "effective_density_of_valence_states_at_300_K_per_cm3": 1.7e+20, "valence_top_at": "near k = (0.2, 0.2, −0.2)", "distance_to_the_next_valence_band_eV": 0.06}, "ground_state": {"method": "r²SCAN", "program": "dft", "energy_above_hull_meV_per_atom": 6, "magnetic_order": "none"}, "notes_on_the_results": {"notes": ["The remaining notes are on the crystal's structure and ground state.", "The crystal lies 6 meV per atom above another structure of this formula, one from the Materials Project in space group P1 too but with its atoms arranged differently."]}, "run_times": {"this_property": ["r²SCAN single point with band energies, 6 runs (40 atoms, 3×3×3 k-mesh): from 24 s (bands at 1 k-point) to 4.1 min (bands at 320 k-points) on 16 vCPUs (Intel Xeon), summing to 16 min.", "BoltzTraP2, band interpolation and Boltzmann transport (40 atoms, 7 bands, 593 irreducible k-points): 5 s on 4 vCPUs (AMD EPYC).", "Together these used 4.2 vCPU-hours."]}}